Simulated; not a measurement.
{"formula": "CuMnPtS4", "space_group": "Imma", "property": "altermagnetism and spin splitting", "method": {"name": "r²SCAN", "program": "The DFT code and BoltzTraP2 26.3.1", "known_error": "Its classing of a given order agreed with a second analysis for all 137 antiferromagnets in our tests, and r²SCAN overstated the largest splitting by 40% in the one metal that we set against photoemission (Yang et al., arXiv:2405.12575)."}, "notes": ["The remaining notes are on the crystal's structure and ground state.", "r²SCAN can give a metal moments that are too large, or that the real one lacks, and can choose the wrong order."], "caution": "The crystal's structure or ground state is in some doubt; see the notes after the results.", "structure": {"cell": {"a": 6.792, "b": 7.082, "c": 10.235}, "sites": [["Cu", "4e", 0, 0.25, 0.6423], ["Mn", "4c", 0.25, 0.25, 0.25], ["Pt", "4a", 0, 0, 0], ["S", "8h", 0, 0.0152, 0.2336], ["S", "8i", 0.2391, 0.25, 0.0008]], "relaxed_in": "r²SCAN", "starting_structure": "a calculated one from the Alexandria database"}, "values": {"is_altermagnet": true, "largest_spin_moment_within_a_sphere_μB": 3.66, "wave_type": "d", "mean_splitting_in_the_top_1_eV_of_filled_states_eV": 0.038, "mean_splitting_in_the_bottom_1_eV_of_empty_states_eV": 0.056, "largest_splitting_in_those_filled_states_eV": 0.264, "largest_spin_polarisation_of_a_current_percent": null, "is_clearly_below_other_sorts_of_order": null, "best_other_order_less_best_altermagnet_meV_per_magnetic_atom": 20}, "ground_state": {"method": "r²SCAN", "program": "dft", "energy_above_hull_meV_per_atom": 0, "magnetic_order": "antiferromagnetic"}, "notes_on_the_results": {"notes": ["In the calculated order, spins are opposed in all of the Mn–Mn pairs at 3.40 Å. The real crystal's pattern can be another.", "It is an altermagnet, of d-wave type. No translation or inversion takes one spin's atoms to the other's, but a twofold rotation does. So the two spins' bands are split, with a sign that changes across two surfaces through Γ. Of the orders that were searched, the best that isn't an altermagnet lies 35 meV per Mn higher. An order that alternates from cell to cell is no altermagnet. For each of the 4 distinct ways to double the cell, the one that is most like this order was also run, with no atom moved from this order's own relaxed structure. The lowest of those, which alternates across the (011) planes, lies 20 meV per Mn higher. The energy that is given for the best other order counts the lowest of the doubled cells too.", "The splittings leave out spin–orbit coupling, and are between each band and the same band of the other spin at its k-point. A mean splitting is over a mesh of 1,009 k-points that is skewed to keep off the planes where symmetry allows no splitting. The largest splitting found in the top 1 eV of the filled states is 0.26 eV, between −0.46 and −0.20 eV from the Fermi level, at the zone-boundary point k = (0.5, 0, 0.5). Bands are paired in order of energy, which understates a splitting where they cross. By BoltzTraP2, at 300 K and with one relaxation time for both spins, a current is polarised by 2% at most, which is less than the k-mesh resolves. Here k is in the reciprocal axes of the conventional cell.", "The remaining notes are on the crystal's structure and ground state.", "The ground state's bands, in r²SCAN, touch or overlap only slightly, and that functional can close a real gap."]}, "run_times": {"this_property": ["r²SCAN single point with band energies (14 atoms, 384 k-points, bands at 504 k-points, spin-polarised): 76 s on 16 vCPUs (AMD EPYC).", "BoltzTraP2, band interpolation and Boltzmann transport for one spin (14 atoms, 6 bands, 282 irreducible k-points): 3 s on 16 vCPUs (AMD EPYC).", "r²SCAN single point, 5 runs (spin-polarised): from 18 s (14 atoms, 6×6×6 k-mesh) to 57 s (28 atoms, 108 k-points) on 16 vCPUs (AMD EPYC), summing to 3.0 min.", "Together these used 70 vCPU-minutes."]}}